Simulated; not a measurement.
{"formula": "Gd5As2O10Cl", "space_group": "C2/m", "property": "relaxed structure and formation energy", "method": {"name": "r²SCAN", "program": "dft", "known_error": "On oxides and halides in our tests, it missed measured formation enthalpies by 0.07 eV per atom and volumes by 1% on average. Its competing phases and elements may have used any of our builds. Put on one zero, their energies agreed within 0.13 meV per atom in nine of ten, but about one magnetic run in fifty ended in another state."}, "notes": ["A learned potential took the relaxation's first steps, and DFT finished it. No distortion of lower symmetry was looked for, except any that an order of spins or orbitals brings, so the crystal may be unstable against one.", "The hull is built from a list of measured and predicted phases of these elements, in the same method. Most of those were relaxed by a learned potential and then loosely by DFT, which in a few left the potential's cell as it was.", "A label such as Gd1 counts that element's sites, in the structure's order.", "Our list of phases has no other structure of this formula, so none was compared.", "Its gap is called direct or indirect in the zone of the magnetic cell, which is twice as large as the crystal's primitive cell and folds its bands.", "The gap in r²SCAN is typically 20 to 30% too narrow, by our tests.", "r²SCAN can choose the wrong magnetic order, or give one to a crystal that really has none."], "values": {"formation_energy_eV_per_atom": -3.074, "energy_above_hull_meV_per_atom": 0, "cohesive_energy_eV_per_atom": 6.16, "band_gap_eV": 3.62, "gap_is_direct": false, "least_direct_gap_eV": 3.66, "density_g_per_cm3": 6.97, "volume_Å3_per_atom": 14.98, "magnetic_order": "antiferromagnetic", "kind_of_order_is_decided_in_this_method": true, "net_moment_μB_per_formula_unit": 0.0, "dimensions_of_bonding": 3, "is_polar": false, "nearest_neighbours_Å": {"As–O": 1.76, "Gd–O": 2.23, "As–Cl": 3.14}, "neighbours": {"Gd1": "8 O (4 at 2.38 and 4 at 2.47 Å) [GdO₈ cube]", "Gd2": "6 O (2 at 2.28, 2 at 2.30 and 2 at 2.45 Å) and 1 Cl at 3.41 Å", "Gd3": "6 O at 2.23 to 2.48 Å and 2 Cl at 3.34 Å", "As": "3 O (1 at 1.76 and 2 at 1.80 Å) [AsO₃ trigonal pyramid]", "O1": "1 As at 1.76 Å and 2 Gd at 2.27 and 2.48 Å", "O2": "4 Gd at 2.23 to 2.38 Å", "O3": "1 As at 1.80 Å and 3 Gd (1 at 2.44, 1 at 2.45 and 1 at 2.47 Å)", "Cl": "2 As at 3.14 Å and 6 Gd (4 at 3.34 and 2 at 3.41 Å)"}, "shortest_distances_of_other_pairs_Å": {"Gd–As": 3.31, "Gd–Gd": 3.58}, "lowest_mixture_of_other_formulas": [{"formula": "Gd3As2O7Cl", "space_group": "P4_2nm", "share_of_atoms": 0.722, "formation_energy_eV_per_atom": -2.817, "structure_is_by_analogy": true}, {"formula": "Gd2O3", "space_group": "Ia-3", "share_of_atoms": 0.278, "formation_energy_eV_per_atom": -3.722, "structure_is_from": "the Materials Project"}], "energy_above_that_mixture_meV_per_atom": -6}, "structure": {"cell": {"a": 12.155, "b": 5.581, "c": 8.83, "beta": 115.82}, "sites": [["Gd", "2a", 0, 0, 0], ["Gd", "4i", 0.2551, 0, 0.8749], ["Gd", "4i", 0.4991, 0, 0.2916], ["As", "4i", 0.2147, 0, 0.3935], ["O", "4i", 0.3624, 0, 0.4032], ["O", "8j", 0.1202, 0.2532, 0.9135], ["O", "8j", 0.1413, 0.2363, 0.2443], ["Cl", "2c", 0, 0, 0.5]], "relaxed_in": "r²SCAN", "before_relaxation": {"source": "a guess, made by putting other elements into another crystal's structure, and relaxing or resizing it with learned potentials", "space_group": "C2/m", "cell": {"a": 12.147, "b": 5.58, "c": 8.848, "beta": 115.95}, "sites": [["Gd", "2a", 0, 0, 0], ["Gd", "4i", 0.2551, 0, 0.8751], ["Gd", "4i", 0.4996, 0, 0.2921], ["As", "4i", 0.215, 0, 0.3938], ["O", "4i", 0.363, 0, 0.4036], ["O", "8j", 0.1199, 0.2533, 0.913], ["O", "8j", 0.142, 0.2367, 0.2439], ["Cl", "2c", 0, 0, 0.5]]}}, "notes_on_the_results": {"notes": ["Through its 8 O, Gd1 shares edges with 10 Gd and 2 As. Through its 6 O and 1 Cl, Gd2 shares edges with 9 Gd, and corners with 3 Gd and 2 As. Through its 6 O and 2 Cl, Gd3 shares a face with 1 Gd, edges with 6 Gd, and corners with 6 Gd and 4 As. Through its 3 O, As shares an edge with 1 Gd, and corners with 6 Gd.", "The formation energy is relative to ferromagnetic hcp Gd, black As (not its usual form), O₂ molecules and Cl₂ molecules.", "The relaxed crystal is itself among the listed phases, one built by analogy with a form of Nd₅As₂O₁₀Cl."]}, "run_times": {"relaxation_and_ground_state": ["The learned potential PET-OMat, first guess at the structure, which DFT may not use (18 atoms): 13 s on 4 vCPUs (Intel Xeon).", "r²SCAN single point, 15 runs (18 atoms, spin-polarised): from 22 s (30 k-points, light settings) to 51 s (45 k-points) on 4 vCPUs (Intel Xeon), summing to 7.9 min.", "r²SCAN single point, 24 runs (spin-polarised): from 8 s (36 atoms, 15 k-points, light settings) to 86 s (18 atoms, 196 k-points) on 16 vCPUs, summing to 7.8 min.", "r²SCAN relaxation (18 atoms, 45 k-points, spin-polarised, 6 steps): 19 s on 16 vCPUs (Intel Xeon).", "r²SCAN single point with band energies, 2 runs (36 atoms, 98 k-points, spin-polarised): 70 s (bands at 28 k-points) and 1.8 min (bands at 64 k-points) on 16 vCPUs (Intel Xeon).", "Together these used 3.5 vCPU-hours."]}}